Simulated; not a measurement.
{"formula": "MgRuSb", "space_group": "P4/nmm", "property": "orbital make-up of the electronic states", "method": {"name": "r²SCAN, with Löwdin's projections of the states", "program": "our DFT code", "known_error": "In our tests on 61 crystals, our DFT code and VASP agreed within 0.05 eV on a centre and 1 point on a share nine times in ten, but another choice of orbitals often changes a share by 10 to 60% of itself, and typically moves a centre by 0.1 eV, or by 0.3 for an early metal's d and 0.7 for a metal's p."}, "notes": ["Our DFT code projects the states on free atoms' orbitals, made orthogonal by Löwdin's method, and our own script averages over energy, so counts and shares are approximate.", "A shell's centre is the mean energy of the middle 80% of its filled states, over all its element's atoms, and its marks are the means around their 10% and 90% points. Its count includes its share of the bonds, so a formally empty shell has one too.", "Energies are from the Fermi level, and states are counted down to −12 eV, or −17 for Sb 5s and Sb 5p. A shell may have gaps between its marks, so its centre is a mean and needn't be a level. Weight in a distant band can pull a mark far out, and the centre too.", "Densities of states are of both spins, and are converged to about 5%, except beside narrow peaks and in dips. Those at the Fermi level are averaged over about 0.1 eV, so beside a steep edge they take in its tail.", "The rest of the states lies in shells that aren't named, such as most elements' outer s, or in no orbital, as between the atoms. Most metals' empty p shells aren't projected on, so their neighbours' counts and shares take in part of that weight.", "These states are calculated without spin–orbit coupling, which would split Sb 5p."], "structure": {"origin_choice": 2, "cell": {"a": 4.357, "c": 6.179}, "sites": [["Mg", "2c", 0.25, 0.25, 0.278], ["Ru", "2a", 0.75, 0.25, 0], ["Sb", "2c", 0.25, 0.25, 0.7512]], "relaxed_in": "r²SCAN", "starting_structure": "a calculated one from the Alexandria database"}, "values": {"filled_shells": {"Ru 4d": {"electrons_per_atom": 7.8, "centre_eV": -2.4, "lower_mark_eV": -4.8, "upper_mark_eV": -0.9}, "Sb 5s": {"electrons_per_atom": 1.6, "centre_eV": -10.28, "lower_mark_eV": -11.1, "upper_mark_eV": -6.1}, "Sb 5p": {"electrons_per_atom": 3.8, "centre_eV": -3.93, "lower_mark_eV": -5.8, "upper_mark_eV": -1.4}}, "states_at_the_fermi_level_per_eV_per_atom": 0.61, "mean_states_per_eV_per_atom_in_ranges_from_the_fermi_level": {"−1.5 to 0 eV": 0.66, "−0.3 to 0 eV": 0.53, "0 to 0.3 eV": 0.47, "0 to 1.5 eV": 0.5}, "shares_at_the_fermi_level_percent": {"Ru 4d": 44, "Sb 5p": 29, "Sb 5s": 2, "the rest": 25}, "states_at_the_fermi_level_per_eV_per_atom_of_its_element": {"Ru 4d": 0.8, "Sb 5s": 0.043, "Sb 5p": 0.53}}, "ground_state": {"method": "r²SCAN", "program": "our DFT code", "energy_above_hull_meV_per_atom": 0, "magnetic_order": "none"}, "notes_on_the_results": {"notes": ["Within 1.5 eV of the Fermi level the density of states, per eV and atom and averaged over about 0.1 eV, is highest (1.87) at the lower end of that range. Within 1.5 eV of the Fermi level it is lowest (0.26) at +0.55 eV."]}, "run_times": {"this_property": ["Our DFT code, r²SCAN single point with density of states (6 atoms, 384 k-points, 2,475-point k-mesh for the density of states): 31 s on 4 vCPUs (AMD EPYC)."]}}